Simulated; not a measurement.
{"formula": "KRhHCl6", "space_group": "P1", "property": "refractive index and optical absorption", "method": {"name": "r²SCAN+rVV10 by independent particles, moved to HSE06's gap, without excitons, local fields, phonons or spin–orbit coupling", "program": "dft", "known_error": "We have no test on magnets, and in our tests on 54 other crystals with direct gaps over 1.2 eV, it missed the refractive index measured below the gap by 3% on average."}, "notes": ["The onsets share the error of HSE06's gap. In our one test on a magnet of a 4d or 5d metal HSE06's gap was about 2 eV wider than the measured one, and in 44 magnetic insulators of 3d metals it missed by 0.7 eV on average.", "The remaining notes are on the crystal's structure and ground state.", "Without a U, the gap in r²SCAN+rVV10 of a compound with moments on an open d shell can be several times too narrow.", "r²SCAN+rVV10 can choose the wrong magnetic order, or give one to a crystal that really has none."], "caution": "Some of these results are doubtful; see the notes after them.", "values": {"refractive_index_at_long_wavelengths": 2.35, "electronic_permittivity": 5.64, "refractive_index_at_589_nm": 1.37, "refractive_index_at_589_nm_by_polarisation": {"at 10° from c": 0.62, "at 57° from b": 1.48, "at 30° from a": 2.02}, "birefringence_at_long_wavelengths": 0.813, "birefringence_at_589_nm": 1.399, "abbe_number": null, "onset_of_direct_absorption_at_1_per_μm_eV": 1.38, "onset_above_band_gap_eV": 0.13, "onset_of_direct_absorption_at_10_per_μm_eV": 1.5, "direct_absorption_at_589_nm_per_μm": 23, "efficiency_of_an_ideal_solar_cell_0.5_μm_thick_by_direct_absorption_percent": 29.5}, "structure": {"cell": {"a": 6.034, "b": 6.257, "c": 6.411, "alpha": 96.79, "beta": 98.31, "gamma": 114.46}, "sites": [["K", "1a", 0, 0, 0], ["Rh", "1a", 0.8758, 0.381, 0.4809], ["H", "1a", 0.4097, 0.4158, 0.4901], ["Cl", "1a", 0.0569, 0.5499, 0.2108], ["Cl", "1a", 0.1178, 0.1726, 0.505], ["Cl", "1a", 0.191, 0.6896, 0.7362], ["Cl", "1a", 0.5675, 0.0683, 0.2181], ["Cl", "1a", 0.6324, 0.5983, 0.4669], ["Cl", "1a", 0.6865, 0.2109, 0.743]], "relaxed_in": "r²SCAN+rVV10", "starting_structure": "a calculated one from the Alexandria database"}, "ground_state": {"method": "r²SCAN+rVV10", "program": "dft", "energy_above_hull_meV_per_atom": 71, "magnetic_order": "antiferromagnetic"}, "notes_on_the_results": {"notes": ["Every transition is moved up by 0.90 eV, which makes the least direct gap 1.27 eV, as in HSE06. The band gap in HSE06 is 1.25 eV, and without phonons nothing is absorbed between the two.", "The transition across r²SCAN+rVV10's least direct gap is forbidden or nearly so: its Kane energy 2|p|²/m is under 0.01 eV. No transition at that point up to 3.0 eV higher has a mean Kane energy of 1 eV.", "Some polarisation reaches 1 per μm at 1.34 eV, and at 1.66 eV all of them do, a spread of 0.32 eV. The first polarisation lies along c and the last at 31° from a, 89° apart.", "Up to 8 eV, the mean ε₂, smoothed by 0.1 eV, has peaks of 9.2 at 1.6 eV, 4.2 at 4.0 eV and 3.7 at 6.1 eV.", "Light of 589 nm lies above the direct gap, so the index there is the real part of a complex one, which we haven't tested and which can change fast with the wavelength. The mean index doesn't rise from 656 nm to 486, where it is 1.99 and 1.75, so it has no Abbe number.", "The mean indices, the absorption, its onsets and the efficiency are from n and k averaged over the three principal polarisations, whose permittivities are the eigenvalues of the complex tensor. The electronic permittivity is the mean of those eigenvalues in the static limit, and so needn't be the mean index squared. At 589 nm the three polarisations have indices of 0.62, 1.48 and 2.02, and coefficients 4πk/λ of 33, 37 and 0.30 per μm. The onsets that are given for single polarisations are for linear ones, which needn't be these. Where the polarisations differ much, a real film or powder can be far from their mean, depending on its grains' size and orientation. Strong transitions at lower photon energies push at least one polarisation's ε₁ near or below zero there. Local fields and those transitions' lifetimes would move and weaken that resonance, so the values at this wavelength are only rough.", "Sunlight (AM1.5G) offers 37.6 mA/cm² above the band gap of 1.25 eV, of which a film 500 nm thick on a mirror, with no reflection at its front, absorbs 33.7. With only the radiative loss of a perfect absorber with that gap, a film's efficiency would be 29.5%. That is as uncertain as the absorption near the edge.", "The shift exceeds the gap that it corrects, so the strength of the absorption near the edge is uncertain. Where that absorption is strong, the index is uncertain too, even at long wavelengths. In a magnet one shift for all transitions is crude, and those within an ion's own shell, which colour many such crystals, are missing.", "The remaining notes are on the crystal's structure and ground state.", "The ground state leaves out spin–orbit coupling, which is strong on Rh, and can change or remove the moments, and with them the order and any gap."]}, "run_times": {"this_property": ["HSE06 single point with band energies (18 atoms, 18 k-points, bands at 7 k-points, spin-polarised): 1.9 min on 16 vCPUs (Intel Xeon).", "r²SCAN+rVV10 single point with independent-particle optics (18 atoms, 224 k-points, 112-point k-mesh for the optics, 158 bands, k·p interpolation between the k-points, spin-polarised): 1.8 min on 16 vCPUs (AMD EPYC).", "r²SCAN+rVV10 single point with independent-particle optics (18 atoms, 224 k-points, 1 k-point for the optics, 33 empty bands, spin-polarised): 3.6 min on 16 vCPUs (Intel Xeon).", "Together these used 1.9 vCPU-hours."]}}